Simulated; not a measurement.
{"formula": "Li3TaO4", "space_group": "Pmn2_1", "property": "second-order optical susceptibility", "method": {"name": "r²SCAN perturbation theory to third order, for the electrons at low frequency with the ions held", "program": "The DFT code, with our own scripts for the figures over directions", "known_error": "In our tests on 17 crystals with gaps over 1.5 eV in r²SCAN, a main entry was typically 15% from the one measured with infrared light and at worst 3 times it, in NaNO₂, and small entries were far rougher."}, "notes": ["The response has local fields but no excitons, and keeps r²SCAN's own gap, which is about 6.1 eV on its k-mesh, though a mesh can miss the band edges.", "d is half of χ⁽²⁾, in Voigt's notation with x, y and z along a, b and c. Symmetry, and Kleinman's at low frequency, gives the entries that aren't listed, and all change sign in the inverted crystal.", "A powder's d is Kurtz and Perry's root mean square over orientations, which ignores phase matching. The largest d is a size, without its sign.", "Miller's ratio is the powder's d over the cube of the mean linear susceptibility.", "The values leave out spin–orbit coupling.", "The remaining notes are on the crystal's structure and ground state.", "In a wide-gap oxide of Ti, V, Nb, Ta, Mo or W, the gap in r²SCAN is typically 0 to 15% below the measured edge of absorption, by our tests."], "caution": "The crystal's structure or ground state is in some doubt; see the notes after the results.", "structure": {"cell": {"a": 6.51, "b": 5.605, "c": 4.895}, "sites": [["Li", "2a", 0, 0.187, 0], ["Li", "4b", 0.2456, 0.3397, 0.4984], ["Ta", "2a", 0, 0.8366, 0.5053], ["O", "2a", 0, 0.1542, 0.3977], ["O", "2a", 0, 0.8344, 0.8848], ["O", "4b", 0.2355, 0.6758, 0.3968]], "relaxed_in": "r²SCAN", "starting_structure": "a calculated one from the Alexandria database"}, "values": {"powder_d_pm_per_V": 0.8, "largest_d_with_pump_and_harmonic_polarised_alike_pm_per_V": 0.92, "light_polarised_for_that_d": "at θ = 57° from z and φ = 0° from x", "d_pm_per_V": {"d31": -0.85, "d32": -0.83, "d33": 0.35}, "refractive_indices_for_light_polarised": {"along a": 1.719, "along b": 1.7, "along c": 1.756}, "miller_ratio_pm_per_V": 0.103}, "ground_state": {"method": "r²SCAN", "program": "dft", "energy_above_hull_meV_per_atom": 42, "magnetic_order": "none"}, "notes_on_the_results": {"notes": ["The remaining notes are on the crystal's structure and ground state.", "The crystal lies 42 meV per atom above another structure of this formula, a measured one (COD 2202041) in space group C2/c."]}, "run_times": {"this_property": ["r²SCAN DFPT Raman tensors and χ⁽²⁾ with their ground state (16 atoms, 36 k-points, 48-point k-mesh for the density and further k-points of its own for the field's response): 46 s on 16 vCPUs (AMD EPYC)."]}}